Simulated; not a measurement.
{"formula": "C4H7N3O2", "space_group": "P2_1/c", "property": "band gap", "method": {"name": "HSE06, without phonons or spin–orbit coupling, but for the values that name the coupling", "program": "dft", "known_error": "In our tests on crystals of molecules or rare-gas atoms, HSE06's gap was 2 to 4.6 eV narrower than our G₀W₀'s and 3.8 narrower than one measured band gap, though 0.3 above one edge of absorption."}, "notes": ["HSE06's band edges were sought on its k-mesh, at points where the ground state's bands lie at or near their edges, and where its own levels pointed to a narrower gap. So a place that symmetry doesn't fix is usually taken from those bands, and is only rough.", "Coordinates of k are in the reciprocal axes of the conventional cell."], "values": {"band_gap_eV": 4.78, "gap_type": "indirect", "valence_top_at": "zone-boundary point k = (0.5, 0, 0)", "conduction_bottom_at": "Γ", "least_direct_gap_eV": 4.85, "least_direct_gap_at": "near k = (0.26, 0, 0.07)", "band_gap_with_spin_orbit_eV": 4.78}, "structure": {"cell": {"a": 7.592, "b": 9.762, "c": 7.33, "beta": 102.23}, "sites": [["C", "4e", 0.0024, 0.1223, 0.24], ["C", "4e", 0.2389, 0.2408, 0.1568], ["C", "4e", 0.2453, -0.002, 0.1624], ["C", "4e", 0.3257, 0.1158, 0.1273], ["H", "4e", 0.0264, 0.5904, 0.7464], ["H", "4e", 0.2547, 0.0507, 0.6593], ["H", "4e", 0.2704, 0.6757, 0.0512], ["H", "4e", 0.2832, 0.7354, 0.3797], ["H", "4e", 0.3004, 0.6021, 0.6446], ["H", "4e", 0.4328, 0.1397, 0.5881], ["H", "4e", 0.4503, 0.1163, 0.0787], ["O", "4e", 0.1504, 0.6173, 0.2176], ["O", "4e", 0.3559, 0.7097, 0.9797], ["N", "4e", 0.079, 0.2416, 0.2094], ["N", "4e", 0.0877, 0.0007, 0.2207], ["N", "4e", 0.314, 0.1397, 0.6316]], "relaxed_in": "r²SCAN+rVV10", "starting_structure": "a measured one from the Crystallography Open Database"}, "ground_state": {"method": "r²SCAN+rVV10", "program": "dft", "energy_above_hull_meV_per_atom": 94, "band_gap_eV": 3.91, "magnetic_order": "none"}, "notes_on_the_results": {"notes": ["Spin–orbit coupling doesn't change the gap in r²SCAN on this structure, and so is taken not to change HSE06's.", "The remaining notes are on the crystal's structure and ground state.", "Its volume ends 5% smaller than in the measured structure from which it began. The calculation leaves out thermal and zero-point expansion."]}, "run_times": {"this_property": ["HSE06 single point with band energies (64 atoms, 12 k-points, bands at 7 k-points): 23 s on 16 vCPUs (AMD EPYC).", "r²SCAN single point, 2 runs (64 atoms): 5 s (20 k-points) and 10 s (72 k-points) on 16 vCPUs (AMD EPYC).", "r²SCAN single point with band energies, 3 runs (64 atoms, 20 k-points): from 13 s (bands at 19 k-points) to 19 s (bands at 29 k-points) on 16 vCPUs, summing to 47 s.", "r²SCAN+SOC single point with band energies (64 atoms, 20 k-points, with a search for the band edges over many further k-points): 25 s on 16 vCPUs (AMD EPYC).", "Together these used 29 vCPU-minutes.", "Of these, the runs added for a study of the band edges with spin–orbit coupling (methods run: r²SCAN, r²SCAN+SOC) used 23 vCPU-minutes.", "A calculation may also rest on runs that weren't added for it."]}}